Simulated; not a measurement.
{"formula": "Tl3WBr8", "space_group": "Cmc2_1", "property": "orbital make-up of the electronic states", "method": {"name": "r²SCAN+U+rVV10 (U = 3 eV on W), with Löwdin's projections of the states", "program": "our DFT code", "known_error": "In our tests on eleven compounds of Cr to Ni, VASP's U, which acts on other orbitals than our DFT code's, gave the d states 1 to 9 points more of the valence edge, in one made the lowest empty state another band's, and moved the d states' centre up by up to 0.4 eV and the anion's p down by up to 0.6 in the five where those were compared, while another choice of orbitals often changes a share by 10 to 60% of itself."}, "notes": ["Our DFT code projects the states on free atoms' orbitals, made orthogonal by Löwdin's method, and our own script averages over energy, so counts and shares are approximate.", "A shell's centre is the mean energy of the middle 80% of its filled states, over all its element's atoms, and its marks are the means around their 10% and 90% points. Its count includes its share of the bonds, so a formally empty shell has one too.", "Energies are from the valence-band top, and states are counted down to −17 eV. A shell may have gaps between its marks, so its centre is a mean and needn't be a level. Weight in a distant band can pull a mark far out, and the centre too.", "The U lowers the filled states of the shell that it acts on and raises the empty ones, so these figures depend on its size.", "The shares of the highest filled and the lowest empty state are means over any states that are degenerate with them. Those within 0.3 eV can differ, since a flatter band nearby can outweigh that state.", "The rest of the states lies in shells that aren't named, such as most elements' outer s, or in no orbital, as between the atoms. Most metals' empty p shells aren't projected on, so their neighbours' counts and shares take in part of that weight.", "These states are calculated without spin–orbit coupling, which would split Br 4p, Tl 6p and W 5d.", "The remaining notes are on the crystal's structure and ground state.", "The magnetic orders were compared without spin–orbit coupling, which is strong on W, and can change which is lowest.", "r²SCAN+U+rVV10 can choose the wrong magnetic order, or give one to a crystal that really has none.", "With a U, an order of the d orbitals can distort a crystal far more than it really does."], "caution": "The crystal's structure or ground state is in some doubt; see the notes after the results.", "structure": {"cell": {"a": 8.694, "b": 17.995, "c": 9.725}, "sites": [["Tl", "4a", 0, 0.1667, 0], ["Tl", "8b", 0.2409, 0.061, 0.4069], ["W", "4a", 0, 0.3417, 0.501], ["Br", "4a", 0, 0.0161, 0.1394], ["Br", "4a", 0, 0.2106, 0.408], ["Br", "4a", 0, 0.3265, 0.0015], ["Br", "4a", 0, 0.4713, 0.6088], ["Br", "8b", 0.2062, 0.304, 0.6684], ["Br", "8b", 0.2097, 0.3803, 0.3308]], "relaxed_in": "r²SCAN+U+rVV10 (U = 3 eV on W)", "starting_structure": "a calculated one from the Alexandria database"}, "values": {"filled_shells": {"Tl 6s": {"electrons_per_atom": 1.9, "centre_eV": -4.05, "lower_mark_eV": -5.7, "upper_mark_eV": -0.7}, "Tl 6p": {"electrons_per_atom": 0.9, "centre_eV": null, "lower_mark_eV": null, "upper_mark_eV": -1.4}, "W 5d": {"electrons_per_atom": 4.4, "centre_eV": null, "lower_mark_eV": null, "upper_mark_eV": -0.9}, "Br 4p": {"electrons_per_atom": 5.3, "centre_eV": -2.42, "lower_mark_eV": -4.6, "upper_mark_eV": -0.9}}, "shares_within_0.3_eV_of_the_valence_band_top_percent": {"Br 4p": 63, "Tl 6s": 29, "W 5d": 4, "Tl 6p": 2, "the rest": 1}, "shares_within_0.3_eV_of_the_conduction_band_bottom_percent": {"Br 4p": 60, "Tl 6s": 28, "W 5d": 8, "Tl 6p": 2, "the rest": 2}, "shares_of_the_highest_filled_state_percent": {"Br 4p": 65, "Tl 6s": 31, "Tl 6p": 2, "the rest": 1}, "shares_of_the_lowest_empty_state_percent": {"Br 4p": 59, "Tl 6s": 34, "Tl 6p": 2, "W 5d": 2, "the rest": 2}, "other_spins_edge_below_the_valence_band_top_eV": 0.13, "other_spins_edge_above_the_conduction_band_bottom_eV": 1.62, "top_and_bottom_have_opposite_spins": true}, "ground_state": {"method": "r²SCAN+U+rVV10", "program": "our DFT code", "energy_above_hull_meV_per_atom": 72, "magnetic_order": "ferromagnetic", "kind_of_order_is_decided_in_this_method": false}, "notes_on_the_results": {"notes": ["Part of Tl 6p lies far down, among the s bands, which pull its lower mark down to −14.9 eV, and can pull its centre too, which comes out at −5.02 eV, so neither is given as a value.", "Part of W 5d lies far down, among the s bands, which pull its lower mark down to −7.7 eV, and can pull its centre too, which comes out at −3.67 eV, so neither is given as a value.", "The remaining notes are on the crystal's structure and ground state.", "The crystal's relaxation began in space group P6_3mc with 24 atoms in the primitive cell, and didn't keep that symmetry.", "The magnetic order is undecided, since the lowest states are too close to rank with confidence. The spins lie 7.4 Å or more apart and hardly couple, so they would be paramagnetic at all but the lowest temperatures.", "The electrons with a U may settle in several states, and this is the lowest that a search found in this cell.", "The gap in r²SCAN+U+rVV10 may be too narrow, but a U on Mo or W can also open a gap in a crystal that is really a metal."]}, "run_times": {"this_property": ["Our DFT code, r²SCAN+U+rVV10 single point with density of states (48 atoms, 36 k-points, 168-point k-mesh for the density of states, spin-polarised): 16 min on 16 vCPUs (AMD EPYC)."]}}